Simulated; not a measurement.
{"formula": "SrSiO3", "space_group": "C2/c", "property": "point defect", "of": {"defect": "N on O's site", "site": ["O", "8f", 0.1067, 0.3105, 0.7482]}, "method": {"name": "HSE06 supercell at one k-point, with the atoms held where r²SCAN left them after a search in PBEsol, and corrected for its size", "program": "VASP 6.6.1, with our DFT code for the band gap and the permittivities, and pydefect 0.10.1 for the correction", "known_error": "Only two deep acceptors' levels were checked, which were 0.06 and 0.13 eV deeper than measured."}, "notes": ["Only the nearest neighbours are listed, so longer bonds may be left out.", "The remaining notes are on the crystal's structure and ground state.", "The gap in r²SCAN is typically 20 to 30% too narrow, by our tests."], "caution": "Some of these results are doubtful; see the notes after them.", "structure": {"cell": {"a": 12.346, "b": 7.152, "c": 10.892, "beta": 111.61}, "sites": [["Sr", "4c", 0.25, 0.25, 0], ["Sr", "8f", 0.0869, 0.2404, 0.4991], ["Si", "4e", 0, 0.8316, 0.25], ["Si", "8f", 0.1239, 0.4579, 0.2463], ["O", "4e", 0, 0.3686, 0.25], ["O", "8f", 0.0472, 0.0654, 0.8892], ["O", "8f", 0.1067, 0.3105, 0.7482], ["O", "8f", 0.127, 0.4079, 0.105], ["O", "8f", 0.2224, 0.4059, 0.3846]], "relaxed_in": "r²SCAN", "starting_structure": "a measured one from the Crystallography Open Database"}, "values": {"host_band_gap_eV": 6.42, "stable_charges": [0, -1], "further_charges_may_be_stable": true, "transition_levels": [{"charges": "0/-1", "above_valence_band_eV": 2.34, "below_conduction_band_eV": 4.08}]}, "ground_state": {"method": "r²SCAN", "program": "our DFT code", "energy_above_hull_meV_per_atom": 0, "magnetic_order": "none"}, "notes_on_the_results": {"notes": ["Charges from +1 to −1 were calculated, in a supercell of 90 atoms whose images lie 10.9 Å apart. There, at one mean-value k-point, away from Γ, VASP relaxed nine defect structures with PBEsol, and then, with r²SCAN, the best at each charge that the defect held. A relaxation stops, often at its first step in the second functional, once it is predicted to gain under 4 meV more in the first or 8 meV in the second, and that gain is counted. One that runs out of steps may have up to 50 meV left. The size correction (after Kumagai and Oba) uses a static permittivity of 6.4 to 7.6 by axis. Of three sites it is on the one that is lowest at a charge of −1, by 1.09 and 1.10 eV in PBEsol. Its other charges were started only there, and on another site its levels may differ. Of the five sites that O has, only three were calculated.", "VASP then ran HSE06 on three of the defect's structures and on the perfect cell, with the atoms held. Those are the states that were stable in r²SCAN or might become so, and the hybrid hasn't tested any other charge. The valence-band top is the perfect cell's highest level, moved by r²SCAN's step from its k-point to the true top, and the gap of 6.4 eV is HSE06's by our DFT code.", "The study in r²SCAN has these doubts. At a charge of +1, but for the move of the valence-band top to HSE06's, holes are bound hardly more deeply than in the perfect crystal, if at all, and may lie on the host. So that charge isn't counted. Whether a charge more positive than 0 is stable isn't known, since that turns on an energy that this method can't give. The hybrid ran only on its structures, so a level beside a charge of +1 isn't settled here either.", "As the Fermi level rises through the gap, the defect's charge goes from 0 to −1. (0/−1) lies 2.34 eV above the valence-band top and 4.08 eV below the conduction-band bottom. No positive state was found to be stable in the gap (though the crossing (+1/0) lies only 0.21 eV inside the valence band).", "Counting from the valence-band top, the study from r²SCAN's energies, in the same gap, has (+1/0) at 0.40 eV; (0/−1) at 2.47 eV. Not all of that study's levels are settled.", "At a charge of −1, it has 2 Si at 1.67 Å, where O had 2 Si at 1.67 Å. At a charge of 0, with one unpaired electron and 66% of the atoms' spin on one N, it has 2 Si at 1.72 Å, where O had 2 Si at 1.67 Å.", "At a charge of +1, HSE06 leaves a force of 1.1 eV/Å, net of any in the perfect cell, on an atom of a localised state that misses being stable by 0.21 eV, so that state might gain up to some tenths of an eV by relaxing.", "HSE06 often makes so wide a gap too narrow, by a few tenths of an eV or, in the widest, by over 2 eV, so levels may lie further from one edge or both than is given, and one just inside the true gap may be missed."]}, "run_times": {"this_property": ["Our DFT code, r²SCAN single point (30 atoms, 24 k-points): 13 s on 4 vCPUs (AMD EPYC).", "Our DFT code, HSE06 single point with band energies (30 atoms, 15 k-points, bands at 1 k-point): 87 s on 16 vCPUs (AMD EPYC).", "Our DFT code, r²SCAN single point with band energies (30 atoms, 48 k-points, bands at 4 k-points): 8 s on 16 vCPUs (AMD EPYC).", "Our DFT code, r²SCAN DFPT Γ-point phonons, permittivity and Born charges with their ground state (30 atoms, 24 k-points, further k-points of its own for the field's response): 66 s on 16 vCPUs (AMD EPYC).", "pydefect, finite-size charge corrections, 10 runs: 2 to 3 s each on 4 vCPUs, summing to 25 s.", "Its runs, timed or not, include those on the perfect crystal, and the semilocal search for the defect's structures."]}}